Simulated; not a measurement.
{"formula": "Mg4PdIn3", "space_group": "P4/mmm", "property": "Bader charges", "method": {"name": "r²SCAN, with Bader's analysis of the density", "program": "our DFT code", "known_error": "In our tests on over 100 crystals, our DFT code's and VASP's mean charges of an element differed by 0.01 e in the median, and by about 0.3 e at most, in perchlorates, where our DFT code's match a calculation with all the electrons."}, "notes": ["Sites are numbered by element in the order of the structure's list, and are given only where an element's atoms differ by 0.05 e or more.", "A Bader charge is not an oxidation state: in a salt it's usually smaller, and in an alloy it also counts how the atoms share the space.", "Our own script averages the atoms' charges, and gives any maximum of the density on a bond between two like atoms of a non-metal or metalloid to those atoms.", "Electrons between the atoms, as in an electride, count as an atom's unless the density has a maximum there."], "structure": {"cell": {"a": 3.206, "c": 16.223}, "sites": [["Mg", "2g", 0, 0, 0.0946], ["Mg", "2g", 0, 0, 0.364], ["Pd", "1c", 0.5, 0.5, 0], ["In", "1d", 0.5, 0.5, 0.5], ["In", "2h", 0.5, 0.5, 0.2303]], "relaxed_in": "r²SCAN", "starting_structure": "a calculated one from the Alexandria database"}, "values": {"mean_charges_e": {"Mg": 1.49, "Pd": -2.04, "In": -1.31}, "charges_of_unlike_sites_e": {"Mg1": 1.55, "Mg2": 1.43, "In1": -1.39, "In2": -1.26}, "mean_basin_volumes_Å3": {"Mg": 7.3, "Pd": 30.5, "In": 35.8}}, "ground_state": {"method": "r²SCAN", "program": "our DFT code", "energy_above_hull_meV_per_atom": 12, "magnetic_order": "none"}, "run_times": {"this_property": ["Our DFT code, r²SCAN single point with Bader charges (8 atoms, 484 k-points): 15 s on 4 vCPUs (AMD EPYC)."]}}